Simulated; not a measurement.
{"formula": "La2NiTiO6", "space_group": "P2_1/c", "property": "magnetic ordering temperature, exchange couplings and magnons", "method": {"name": "r²SCAN+U (U = 2.4 eV on Ni and 1.4 eV on Ti) fit to collinear orders' energies, with a classical Monte Carlo", "program": "The DFT code and UppASD 6.0.2", "known_error": "On oxides and fluorides with a U it was mostly too low, and came within a quarter of the measured ordering temperature for 7 of 9 in our first test but only 1 of 11 in a second, where it gave 0.1 to 2 times the measured one, and it was far too high for a ferromagnetic iodide."}, "notes": ["The couplings are from the energies of collinear orders, with the relaxed crystal held. 17 runs were made, in cells of up to 40 atoms. The k-meshes have 16 to 36 points.", "The magnons are from linear spin-wave theory without anisotropy.", "The Curie–Weiss temperature is much rougher than an ordering temperature, and can have the wrong sign where couplings compete.", "A coupling's neighbours are the number of such pairs that an atom of its first site has, on average.", "With the same couplings, quantum spins S would have mean-field and Curie–Weiss temperatures (S + 1)/S times as large as these classical ones.", "With a U the couplings and magnons may still be too strong. Classical spins order too low, which can hide that in the temperature.", "The remaining notes are on the crystal's structure and ground state.", "In our tests on oxides of divalent Mn or Ni, the gap in r²SCAN with a U was mostly too narrow, by up to 1.8 eV.", "r²SCAN+U can choose the wrong magnetic order, or give one to a crystal that really has none."], "values": {"neel_temperature_K": 15, "mean_field_temperature_K": 23, "curie_weiss_temperature_K": -21, "model_keeps_the_order": true, "magnon_bandwidth_meV": 6.2, "fastest_magnon_speed_km_per_s": 4.0, "mean_spins_with_what_they_induce_μB": {"Ni": 2.0}, "chief_couplings": [{"pair": "Ni–Ni", "distance_Å": 5.56, "neighbours": 2, "spins": "opposed", "J_meV": -0.11}, {"pair": "Ni–Ni", "distance_Å": 5.56, "neighbours": 4, "spins": "opposed", "J_meV": -0.02}, {"pair": "Ni–Ni", "distance_Å": 5.59, "neighbours": 2, "spins": "parallel", "J_meV": 0.11}, {"pair": "Ni–Ni", "distance_Å": 7.86, "neighbours": 2, "spins": "opposed", "J_meV": -0.87}, {"pair": "Ni–Ni", "distance_Å": 7.88, "neighbours": 2, "spins": "opposed", "J_meV": -1.83}]}, "structure": {"cell": {"a": 5.552, "b": 5.587, "c": 9.622, "beta": 125.28}, "sites": [["La", "4e", 0.2422, 0.0351, 0.7492], ["Ni", "2a", 0, 0, 0], ["Ti", "2d", 0.5, 0, 0.5], ["O", "4e", 0.181, 0.2068, 0.4596], ["O", "4e", 0.2521, 0.72, 0.4578], ["O", "4e", 0.3349, 0.0174, 0.2571]], "relaxed_in": "r²SCAN+U (U = 2.4 eV on Ni and 1.4 eV on Ti)", "starting_structure": "a calculated one from the Open Quantum Materials Database"}, "ground_state": {"method": "r²SCAN+U", "program": "dft", "energy_above_hull_meV_per_atom": 0, "magnetic_order": "antiferromagnetic"}, "notes_on_the_results": {"notes": ["They are fitted to E = −Σ J e·e over pairs of unit vectors, so a positive J favours parallel spins. There are 6 couplings, out to 7.9 Å, which take in those of longer bonds. Of the couplings, 1 is too small to tell from none, and taken as none. The fit misses the energies by 0.01 meV per spin, where those energies span 5.7 meV per spin.", "All of one atom's couplings add up to: Ni +5.95 meV. In such a sum each counts as positive where it favours this order. In the model, parallel spins lie 5.7 meV per spin above this order, with the structure held.", "In the model this order is stable against every small turn, so no spiral, canting or other order lies lower."]}, "run_times": {"this_property": ["r²SCAN+U single point, 16 runs (spin-polarised): from 21 s (20 atoms, 36 k-points) to 80 s (40 atoms, 16 k-points) on 16 vCPUs, summing to 9.6 min.", "r²SCAN+U single point (20 atoms, 36 k-points, spin-polarised): 40 s on 4 vCPUs (AMD EPYC).", "UppASD, classical Heisenberg Monte Carlo temperature scan with the model's ground state and spin waves (4 spins and 24 couplings per cell, supercells of some thousands of spins): 17 s on 16 vCPUs (Intel Xeon).", "Together these used 2.7 vCPU-hours."]}}